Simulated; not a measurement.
{"property": "binding of a point defect to a dislocation", "host": "InP", "host_structure": "zinc-blende", "dislocation": "90° Shockley partial", "burgers_vector": "1/6⟨112⟩, 2.41 Å long", "line": "⟨110⟩", "glide_plane": "{111}", "core": "P core", "form": "glide set, with the double-period reconstruction", "defect": "O in place of P", "series": ["Substitutes for P, and its vacancy, at the 90° Shockley partial (P core; double period) in InP, by defect", "O in place of P at the dislocations of InP, by dislocation"], "definition": "The defect's energy in the perfect crystal less that at its best place found at the core, each over the same cell without it, so that a positive value means attraction. The defect is defined by the atoms added and removed, and may take any shape. The main value has the Fermi level at the middle of each method's own gap, and on each side the charge that HSE06 makes stable there, among those found. The cores' own bands keep their filling.", "cell": "A periodic cell of 576 atoms, 16.7 Å long along the line, has two straight dislocations of opposite sign, joined by a ribbon of intrinsic stacking fault. Each lies 20 Å from the nearest other, and the cell was strained to cancel its mean stress, except along the line. The two cores are chemically unlike, and can carry opposite charges, which shifts each one's electrostatic potential. One dislocation takes the defect.", "method": "Plane-wave PAW DFT in our DFT code, at 0 K, with no vibrations or spin–orbit coupling. Every run has a cutoff of 330 eV (the middle of its fade, and below the program's default for many elements) and Gaussian smearing of 0.01 eV. r²SCAN relaxed the structures, at its own lattice. The values in HSE06 and a dielectric-dependent r²SCAN hybrid (10.3% exact exchange, which is 1/ε∞ in r²SCAN) are single points on those. Each supercell's energy follows our DFT code's search for lower electronic states, magnetic ones included. The reference is a perfect supercell of 576 atoms with the same length along the line. Forces are under 0.02 eV/Å, at the k-point (¼, ¼, ¼). Charged cells have Kumagai and Oba's correction, with r²SCAN's static permittivity (a mean of 12.7), and the two cells are aligned by the potential at the atoms farthest from the cores. A charge counts only where our own test finds its carriers bound to the defect, and not spread through the cell or along a core. A carrier that only a hybrid's own relaxation would trap is missed.", "search": "At the core the learned potential PET-MAD made 66 relaxations, from unlike sites and from random leaps. At each charge of the main search another learned potential relaxed 46 starts. DFT relaxed 27 structures: the lowest of those and some sites picked for their strain or bonding, and at other charges its own lowest and some with a bond opened. The perfect crystal was searched likewise, with 8 in DFT.", "known_errors": "This kind of calculation missed its small check against measurements. In Si, r²SCAN binds neutral O 44% and neutral B 90% more strongly than measured, and neutral Au 53% more weakly, though measurements average over sites. A weaker check of sites, mostly against images of nitride alloys, passed with 9 of 10: in eight cases in GaN, AlN and diamond (four from one experiment) r²SCAN puts the solute on the observed side of the core, as its size alone would, and in GaN it picks the dislocation that gathers more Al, but not the one that gathers more Mg. Binding energies in other hosts, and the charge levels, are unchecked. In 15 repeats, a cell with 1.8 times the atoms changed r²SCAN's binding by 0.025 eV (3%) on average, and by up to 0.08 eV (20%) for a charged dopant in GaAs. In 5, a longer line changed it by 0.016 eV (1%) on average. In 29 random cases, two searches from different seeds, one twice as wide and neither with exchanges of atoms, gave main values within 0.05 eV in 25. For a vacancy and an interstitial in SiC they differed by 0.6 and 0.7 eV (19 and 66%). In 6 cases the energy at some charge differed by over 0.1 eV, so the other charges and the levels are less sure. On 67 bindings in 14 semiconductors, r²SCAN in VASP differed by 0.024 eV (2%) on average, and at most by 0.18 eV (43%), for Cu in InP. That leaves out five in which VASP ended in another spin state, and those in which it gave no value. In 58 tests of r²SCAN, PBEsol and RPBE on small cells, these settings gave forces within 0.5% of those at 600 eV with the default cores.", "doubts": ["A charged defect's binding here includes the electrostatic potential of a charged line, which depends on the distance to the other core, and in a real crystal on its screening."], "charge": {"at_the_core": -1, "in_the_perfect_crystal": 1}, "binding_energy_eV": {"r²SCAN": 1.25, "HSE06": 1.13, "dielectric-dependent r²SCAN hybrid": 1.31}, "agreement": "All find attraction. They span 0.18 eV, or 15% of their mean size.", "by_charge": {"+1": {"r²SCAN at the core": "4 In at 2.25–2.33 Å, 0.0 μB", "r²SCAN in the perfect crystal": "4 In at 2.35–2.36 Å, 0.0 μB", "binding_eV": {"r²SCAN": 0.62, "HSE06": 0.64}}, "0": {"r²SCAN at the core": "4 In at 2.23–2.32 Å, 1.0 μB, and metastable, as freeing carriers to a band gains 0.46 eV", "r²SCAN in the perfect crystal": "4 In at 2.30–2.31 Å, 1.0 μB"}, "−1": {"r²SCAN at the core": "3 In at 2.11–2.16 Å, 0.0 μB", "r²SCAN in the perfect crystal": "4 In at 2.27 Å, 0.0 μB, and metastable, as freeing carriers to a band gains 0.11 eV"}, "−2": {"r²SCAN at the core": "3 In at 2.10–2.21 Å, 1.0 μB, but not stable while the clean core is neutral, so the core itself may hold these carriers", "r²SCAN in the perfect crystal": "not calculated"}, "−3": {"r²SCAN at the core": "3 In at 2.11–2.17 Å, 0.0 μB, but not stable while the clean core is neutral, so the core itself may hold these carriers", "r²SCAN in the perfect crystal": "leaves electrons in a band"}}, "charge_levels": {"about": "Transitions between the charges that count, in eV above the perfect crystal's valence edge, so with no shallow, hydrogen-like ones. HSE06 has only the charges that r²SCAN makes stable in or near its gap, at the core or in the crystal. The core's are given only within the window in which the clean core stays neutral, as judged by the clean array's bands and by opening a bond to trap two carriers. Here it's narrowed by a deeper trap, which separate runs found by relaxing a guest's charged form without the guest.", "r²SCAN": {"crystal's_gap": 1.03, "in_the_perfect_crystal": {"+1/0": 0.87}, "window": [0.49, 0.97], "at_the_core": "none found", "binding_eV_with_the_Fermi_level_at_the_window's_ends": [1.2, 2.05]}, "HSE06": {"crystal's_gap": 1.36, "in_the_perfect_crystal": {"+1/0": 1.14}, "window": [0.55, 1.23], "at_the_core": "none found", "binding_eV_with_the_Fermi_level_at_the_window's_ends": [0.87, 2.14]}}, "by_place": {"about": "r²SCAN's binding at each unlike place that it relaxed, with the charge +1 there and in the perfect crystal. It leaves out 3 where the defect didn't hold that charge or the other dislocation changed, which may be lower.", "columns": ["x from the core's middle (Å)", "y", "the clean site's volume (% over the crystal's)", "nearest atoms", "binding (eV)"], "rows": [[-2.3, -3.5, -5.9, "4 In at 2.25–2.33 Å", 0.62], [1.2, -3.5, -5.2, "4 In at 2.26–2.36 Å", 0.41], [-9.6, 10.3, 0.1, "4 In at 2.35–2.36 Å", -0.03, "between the dislocations"], [1.4, 0.0, -5.8, "1 P + 1 In at 1.60–2.14 Å", -0.12], [0.6, 3.2, 5.4, "3 In at 2.15–2.22 Å", -0.2]]}, "structures_in_r²SCAN": {"about": "Of the main states. Atoms are given in Å from the guest, with z along the line, and at the core y normal to {111}. The crystal's nearest neighbours are 2.56 Å apart. A Löwdin charge depends on its basis, and suits only a comparison of the two places.", "clean_core": {"period_ang": 8.35, "in_8.35_ang_of_line": {"rings_of_3_4_5_or_7_atoms": {"5": 4, "7": 8}, "atoms_without_their_four_usual_neighbours": {"P bonded to 3 In and 1 P": 4}}, "shortest_and_longest_bonds_ang": {"In–P": [2.49, 2.71], "P–P": [2.24, 2.24]}, "least_and_greatest_bond_angle_deg": [92, 133]}, "at_the_core": {"ang_from_the_core's_middle": 0.3, "side": "level with its middle", "clean_site's_Voronoi_volume_percent_over_the_crystal's": -5.8, "clean_site's_neighbours": {"In": 3, "P": 1}, "electron's_potential_energy_at_the_clean_site_over_the_far_atoms'_eV": -0.92, "nearest_atoms": "3 In at 2.11–2.16 Å", "ang_off_its_site": 1.15, "host_atoms_that_moved_over_0.3_bonds": 1, "Lowdin_charge_e": -0.77, "moment_added_to_the_cell_muB": 0.0, "charge_correction_eV": 0.05, "atoms": ["O 0.00 0.00 0.00", "In 0.55 1.05 -1.75", "In -0.10 -2.13 0.00", "In -0.11 0.91 1.96", "P -2.76 0.21 1.87", "P 2.66 0.32 2.05", "P -0.94 0.07 -3.52", "P 2.95 0.27 -2.16", "P 0.91 -3.04 2.16", "P 1.02 -3.18 -2.03", "P -2.97 0.10 -2.58", "P -2.42 -3.14 -0.17", "In -3.86 1.11 -0.24", "P 0.02 3.52 2.03", "P 0.07 3.60 -2.04", "In 4.01 1.16 0.00", "In 3.28 -2.17 2.06", "In 3.35 -2.27 -2.14", "In -3.47 -2.26 1.95"]}, "in_the_perfect_crystal": {"nearest_atoms": "4 In at 2.35–2.36 Å", "ang_off_its_site": 0.0, "host_atoms_that_moved_over_0.3_bonds": 0, "Lowdin_charge_e": -0.72, "moment_added_to_the_cell_muB": 0.0, "charge_correction_eV": 0.06, "atoms": ["O 0.00 0.00 0.00", "In 0.00 -2.35 0.00", "In 2.22 0.78 0.00", "In -1.11 0.78 -1.93", "In -1.11 0.78 1.93", "P 1.18 -3.32 -2.06", "P -1.17 3.34 -2.03", "P 1.18 -3.32 2.06", "P -3.54 -0.01 -2.03", "P 3.53 -0.01 -2.06", "P 3.53 -0.01 2.06", "P -1.17 3.34 2.03", "P -3.54 -0.01 2.03", "P 2.35 3.35 0.00", "P -2.37 -3.33 0.00", "P 0.01 -0.01 -4.10", "P 0.01 -0.01 4.10"]}}, "run_times": ["r²SCAN relaxation of the host alone in the dipole's cell, with a search for lower electronic states, in our DFT code (576 atoms): 53 s on one H100.", "a search of a defect's sites and shapes, with the learned potential PET-MAD, 2 runs (576 atoms): 210 to 382 s each on 16 vCPUs (AMD EPYC, Intel Xeon).", "r²SCAN relaxation of the defect in the dipole's cell, with a search for lower electronic states, in our DFT code, 27 runs (576 atoms): 50 to 561 s each on one H100.", "relaxations with a learned potential, and not DFT, 9 runs (576 atoms): 4 to 15 s each on one shared H100.", "r²SCAN relaxation of the host after the guest has left, in the dipole's cell, with a search for lower electronic states, in our DFT code, 4 runs (576 atoms): 75 to 86 s each on one H100.", "HSE06 single point of the defect in the dipole's cell, with a search for lower electronic states, in our DFT code, 3 runs (576 atoms): 134 to 136 s each on one H100.", "HSE06 single point of the host alone in the dipole's cell, with a search for lower electronic states, in our DFT code (576 atoms): 114 s on one H100.", "r²SCAN relaxation of carriers that the clean core traps, in the dipole's cell, with a search for lower electronic states, in our DFT code (576 atoms): 789 s on one H100.", "r²SCAN relaxation of carriers that the clean core traps, in the dipole's cell, with a search for lower electronic states, in our DFT code (576 atoms): 63 s on one H200.", "HSE06 single point of carriers that the clean core traps, in the dipole's cell, with a search for lower electronic states, in our DFT code (576 atoms): 121 s on one H100.", "dielectric-dependent r²SCAN hybrid single point of the defect in the dipole's cell, with a search for lower electronic states, in our DFT code (576 atoms): 165 s on one H100.", "dielectric-dependent r²SCAN hybrid single point of the host alone in the dipole's cell, with a search for lower electronic states, in our DFT code (576 atoms): 139 s on one H200.", "r²SCAN relaxation of the host alone in the perfect supercell, with a search for lower electronic states, in our DFT code (576 atoms): 46 s on one H100.", "r²SCAN relaxation of the defect in the perfect supercell, with a search for lower electronic states, in our DFT code, 8 runs (576 atoms): 48 to 127 s each on one H100.", "HSE06 single point of the defect in the perfect supercell, with a search for lower electronic states, in our DFT code, 3 runs (576 atoms): 133 to 138 s each on one H100.", "HSE06 single point of the host alone in the perfect supercell, with a search for lower electronic states, in our DFT code (576 atoms): 111 s on one H200.", "dielectric-dependent r²SCAN hybrid single point of the defect in the perfect supercell, with a search for lower electronic states, in our DFT code (576 atoms): 166 s on one H100.", "dielectric-dependent r²SCAN hybrid single point of the host alone in the perfect supercell, with a search for lower electronic states, in our DFT code (576 atoms): 148 s on one H200."]}